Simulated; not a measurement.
{"step": "CH3CH(CH3)OH* → CH3C(CH3)OH* + H*", "covered_by": "hfac*, 3 in the cell, or 1.9 a nm²", "abbreviations": {"hfac": "hexafluoroacetylacetonate, C5HO2F6"}, "face": "Ir(111)", "about": "Part of a network of reactions for the thermal atomic layer deposition of Ir on itself. The slab was cut from the crystal at rev-vdW-DF2's lattice (a = 3.859 Å), and is 11.1 Å thick, with its lowest 67% of atoms held. In rev-vdW-DF2's tests of this slab with Cl, CO and an adatom, a finer k-mesh than the energies' moved an energy of adsorption by up to 0.02 eV (1.0%), a wider cell (where the site was the same) by 0.05 eV (2.3%), and more held layers by 0.06 eV (2.9%), where the percentages are of those energies' mean size.", "method": "Plane-wave PAW DFT in our DFT code. rev-vdW-DF2 made the structures and vibrations, from starts that learned potentials proposed, and r²SCAN+rVV10, optB88-vdW and RPBE are single points on those structures. optB88-vdW is close kin to rev-vdW-DF2, so their agreement shows little. RPBE has no dispersion, so it binds large fragments too weakly, to the slab and to each other. A star marks what is adsorbed. Energies are electronic, with no zero-point energy unless they say so. PET-MAD ran with D3 dispersion. The slab is Ir150, with its lowest 100 atoms held, in a cell of 1.61 nm² by 30 Å, with a dipole correction. Its k-mesh is 2×2 shifted for structures and 3×3 shifted for energies, which are extrapolated from a Gaussian smearing of 0.2 eV. Each energy had a search for lower electronic states. rev-vdW-DF2's also tested for a magnet, and the other methods have spin only where it found one. In a bond or a structure the slab's atoms are marked (s) and the layer's (l), and z is from the slab's highest atom under the layer alone. Atoms count as bonded within 1.22 times the sum of their covalent radii plus 0.1 Å, and hollows of different stacking aren't told apart. Wavenumbers are with the slab held still, so by the reduced mass the stretch of a bond to one of its atoms is too low, by up to about half where that atom is much the lighter. The layer is held still too, so the stretch of a heavy atom's bond to one of its light atoms can be several times too low. The layer's copies are spectators, and whatever the equation names is added to them. Every structure has that same count, which stay whole on the slab but are arranged anew, and its energy is taken against the layer alone, as its own search arranged it, which needn't be the lowest way. What is added can squeeze the spectators into the rest of a small cell, which can cost more than on a wide face at this coverage. Only a metal atom that is added, bare or in a complex, may bond to spectators, and not if one of its ligands is their like. Any other bond to one counts as another species, and so as another step. Whether such a layer would form, or last at a process's temperature, isn't tested here. Each reactant and product is at its lowest found, in a cell of its own with the whole layer.", "the_layer_alone_in_rev-vdW-DF2": {"copies_by_their_bonds": {"C to 1 Ir (×2); O to 1 Ir (×2)": 3}}, "search": "The learned potential PET-MAD began 18 scans and 40 guesses with the bonds half made, tried tops in 64 further arrangements of the spectators, and refined the lowest. DFT tried 3 of its lowest paths, and a lower one may exist. Moves between sites, of the spectators too, are taken to be faster than the step.", "known_errors": ["Against 15 barriers of small molecules on Ru, Rh, Ir and NiAl, derived from measurements (three are those of functionals that match molecular beams, one of them RPBE), the mean absolute error was 0.41 eV (46% of the mean size) in rev-vdW-DF2, 0.50 (55%) in r²SCAN+rVV10, 0.35 (39%) in optB88-vdW and 0.16 (18%) in RPBE. On average rev-vdW-DF2 put the 7 from the gas 0.56 eV (77%) too low, the 5 splittings on the surface 0.29 eV (31%) too low and the 3 recombinations 0.28 eV (22%) too high. In rev-vdW-DF2, 29 differences between them of over 0.2 eV (0.87 on average) were 58% off, and 86% had the right sign. So rev-vdW-DF2 missed our pass mark (0.2 eV and 25%, with differences under 50% off and 85% right in sign). RPBE met it. Trends between faces are barely tested. No measured case had a halogen, a precursor or a large ligand, or was on Mo or a silicide.", "That check is of clean faces. Among spectators only two values were checked, water's binding among O on Ru and CO's barrier to burning among O on Rh (with 0.44 of a layer, against the measured 0.5), and the mean absolute error was 0.18 eV (20% of the mean size) in rev-vdW-DF2, 0.33 (37%) in r²SCAN+rVV10, 0.18 (21%) in optB88-vdW and 0.27 (30%) in RPBE. These are too few for a pass.", "A lower arrangement may exist. A fragment that is no step's reactant has seldom had such a start.", "Of 161 random states and tops on covered faces, a search twice as long from another seed found one lower by over 0.1 eV for 29 (18%), by 1.12 eV at most, and only a higher one for 25. It found one for 1 of the 2 that had none.", "In 14 random cases with no spin in the narrower cells, VASP's r²SCAN+rVV10 gave the saddles' heights over their two ends within 0.008 eV of this program's on average (1.0% of their mean size), and 0.04 eV at worst."], "outcome": "The top is a saddle that was converged on DFT's forces, with a negative curvature along its mode. DFT relaxations from its two sides gave the structures before and after it. Those could stop at 0.05 eV/Å, so either may be a shelf and no true minimum.", "top_above_the_reactants_eV": {"covered": {"rev-vdW-DF2": 0.57, "r²SCAN+rVV10": 0.77, "optB88-vdW": 0.58, "RPBE": 0.17, "range": "0.60 eV, 115% of their mean size (0.20 eV without RPBE)"}, "clean": {"rev-vdW-DF2": 0.8, "r²SCAN+rVV10": 0.85, "optB88-vdW": 0.86, "RPBE": 0.94}}, "top_above_the_free_molecule_eV": {"covered": {"rev-vdW-DF2": -0.43, "r²SCAN+rVV10": -0.6, "optB88-vdW": -0.58, "RPBE": 0.9, "range": "1.50 eV, 239% of their mean size (0.17 eV without RPBE)", "signs": "differ, but only by RPBE's"}, "clean": {"rev-vdW-DF2": -0.06, "r²SCAN+rVV10": -0.24, "optB88-vdW": -0.05, "RPBE": 0.97}}, "rates": {"about": "By transition-state theory, at kT/h over the highest in free energy of the top and the two sides, with no tunnelling, diffusion or count of equivalent paths. Where two fragments meet, a constant is per site, and is to be multiplied by both coverages. The adsorbate's atoms vibrate harmonically on a rigid slab, with imaginary modes and those under 50 cm⁻¹ raised to that, which understates the entropy of what is loosely bound. They leave out the layer's own vibrations and the entropy of its arrangements. The products apart have no energy here, so no rise to them is counted.", "°C": [200, 300, 400], "forward": {"rev-vdW-DF2_zero_point_change_to_the_top_eV": -0.18, "rev-vdW-DF2_prefactor_over_the_top_at_300_°C_per_s": "2.9e+13", "log10_rate_constant_per_s": {"rev-vdW-DF2": [9.2, 10.1, 10.6], "r²SCAN+rVV10": [7.1, 8.3, 9.1], "optB88-vdW": [9.1, 10.0, 10.6], "RPBE": [13.0, 13.1, 13.1], "range": [5.9, 4.8, 4.0], "range_without_RPBE": [2.1, 1.8, 1.5]}}, "from_the_gas": {"about": "Of an ideal gas that is trapped at every collision, and then either leaves or takes this step, on 15 sites a nm². It assumes a free way to where the path begins, which may be a ready hole in the layer, so the real chance may be orders of magnitude lower.", "collisions_per_site_and_s_at_10_Pa": [10000.0, 9500.0, 8700.0], "log10_chance_per_collision_if_the_way_in_is_free": {"rev-vdW-DF2": [0.0, -0.2, -0.5], "r²SCAN+rVV10": [0.0, 0.0, 0.0], "optB88-vdW": [0.0, 0.0, -0.1], "RPBE": [-13.6, -12.0, -10.8], "range": [13.6, 12.0, 10.8], "range_without_RPBE": [0.0, 0.2, 0.5]}}}, "in_rev-vdW-DF2": {"apart": {"CH3CH(CH3)OH*": "O to 1 Ir", "H*": "H to 1 Ir"}, "along_the_path": {"before": {"eV_against_the_top_on_the_structures_mesh": -0.49, "parting_C5–H6_Å": 1.12, "bonded": "O to 1 Ir"}, "top": {"eV_against_the_top_on_the_structures_mesh": 0.0, "parting_C5–H6_Å": 1.8, "bonded": "H to 1 Ir"}, "after": {"eV_against_the_top_on_the_structures_mesh": -0.04, "parting_C5–H6_Å": 2.36, "bonded": "H to 1 Ir"}}, "at_the_top": {"bonds_to_the_slab_Å": {"H6–Ir(s)": [1.65]}, "own_bonds_Å": {"C1–C5": 1.48, "C5–C7": 1.48, "C5–O11": 1.31}, "bader_charge_e": 0.54, "bader_charges_e": {"C1": 0.03, "C5": 0.68, "C7": 0.01, "O11": -1.09}, "work_function_eV": {"the_layer_alone": 6.14, "with_it": 5.36}, "wavenumbers_cm-1": "158i 67 89 98 142 168 177 196 251 385 486 567 588 760 792 885 964 991 1026 1141 1324 1339 1350 1364 1402 1420 1425 1457 1798 2900 2918 2951 3032 3050 3087 3235", "to_the_nearest_spectators_Å": ["H12–O(l) 1.90", "H3–F(l) 2.30", "H4–F(l) 2.66"], "structure_Å": "C1 0.00 0.00 3.75; H2 0.13 -0.19 4.84; H3 1.00 0.13 3.32; H4 -0.61 0.90 3.63; C5 -0.68 -1.19 3.18; H6 -0.85 -0.36 1.58; C7 -2.13 -1.43 3.35; H8 -2.51 -2.18 2.64; H9 -2.28 -1.83 4.37; H10 -2.71 -0.51 3.26; O11 0.12 -2.19 2.91; H12 -0.36 -3.03 2.65; Ir(s) -0.84 -0.21 -0.05; O(l) -0.60 -4.81 2.05; F(l) 3.22 0.62 2.96; F(l) -2.93 1.80 4.56"}}, "notes": ["Some of the clean face's values are from a cell of another width.", "In RPBE the reactant lies above the free molecule at this structure, so barriers and rates from that state mean little there."], "doubts": ["The barrier to getting through the layer from the gas has no estimate here, and may be what limits this step.", "Some of these results are doubtful; see the notes after them."], "notes_on_the_results": {"doubts": ["Past the top one product has yet to bond to the surface. DFT didn't follow the rest of the way, so the barrier may be too low."]}, "run_times": ["a search for a fragment's layers with the learned potential PET-MAD (234 atoms): 5,997 s on 16 vCPUs (AMD EPYC).", "anneals by molecular dynamics, and relaxations with a learned potential, and not DFT (192 atoms): 169 s on one shared H100.", "relaxations with a learned potential, and not DFT (192 atoms): 3 s on one shared H100.", "rev-vdW-DF2 relaxation of a slab in our DFT code, 4 runs (192 atoms): 476 to 725 s each on 16 vCPUs (AMD EPYC).", "a run of our DFT code that needed more memory, 2 runs (192 atoms): 425 to 481 s each on 16 vCPUs (AMD EPYC).", "a run of our DFT code that needed more memory (192 atoms): 1,212 s on 32 vCPUs (AMD EPYC).", "rev-vdW-DF2 single point on a slab in our DFT code, with a search for lower electronic states (192 atoms): 1,584 s on 60 vCPUs (Intel Xeon).", "a search for a fragment's poses with the learned potential PET-MAD (162 atoms): 1,286 s on 16 vCPUs (Intel Xeon).", "a search for a step's saddles with the learned potential PET-MAD, 2 runs (162 to 204 atoms): 2,009 to 3,030 s each on 16 vCPUs (Intel Xeon).", "a search for a fragment's poses among spectators with the learned potential PET-MAD (204 atoms): 1,410 s on 16 vCPUs (AMD EPYC).", "rev-vdW-DF2 search for a saddle and its ends in our DFT code, with the learned potential PET-MAD choosing the steps (204 atoms): 3,943 s on 16 vCPUs (Intel Xeon).", "rev-vdW-DF2 single point on a slab in our DFT code, with a search for lower electronic states, 2 runs (192 to 204 atoms): 1,171 to 1,251 s each on 32 vCPUs (AMD EPYC).", "r²SCAN+rVV10 single point on a slab in our DFT code, with a search for lower electronic states (192 atoms): 1,039 s on 16 vCPUs (AMD EPYC).", "optB88-vdW single point on a slab in our DFT code, with a search for lower electronic states (192 atoms): 357 s on 16 vCPUs (AMD EPYC).", "RPBE single point on a slab in our DFT code, with a search for lower electronic states (192 atoms): 304 s on 16 vCPUs (AMD EPYC).", "rev-vdW-DF2 single point on a slab in our DFT code, with a search for lower electronic states (192 atoms): 203 s on 16 vCPUs (AMD EPYC).", "r²SCAN+rVV10 single point on a slab in our DFT code, with a search for lower electronic states (204 atoms): 418 s on 32 vCPUs (AMD EPYC).", "optB88-vdW single point on a slab in our DFT code, with a search for lower electronic states (204 atoms): 179 s on 32 vCPUs (AMD EPYC).", "RPBE single point on a slab in our DFT code, with a search for lower electronic states (204 atoms): 119 s on 32 vCPUs (AMD EPYC).", "rev-vdW-DF2 force constants of an adsorbate by finite differences in our DFT code, 2 runs (204 atoms): 2,324 to 3,210 s each on 16 vCPUs (AMD EPYC, Intel Xeon)."]}